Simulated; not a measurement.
{"step": "SiH3N(CH3)2* → N(CH3)2* + SiH3*", "covered_by": "CH2CHCH2*, 6 in the cell, or 5.2 a nm²", "face": "NiSi₂(111)", "about": "Part of a network of reactions for the thermal atomic layer deposition of NiSi2 on itself. The slab was cut from the crystal at rev-vdW-DF2's lattice (a = 5.437 Å), and is 10.9 Å thick, with its lowest 50% of atoms held and Si outermost. In rev-vdW-DF2 it had the lowest surface energy of 18 endings of 9 low-index faces that aren't polar, each in its smallest cell, at chemical potentials midway between those of the film's equilibria with its two neighbouring solids. In rev-vdW-DF2's tests of this slab with Cl, CO and an adatom, a finer k-mesh than the energies' moved an energy of adsorption by up to 0.02 eV (2.5%), a wider cell (where the site was the same) by 0.009 eV (1.1%), and more held layers by 0.01 eV (1.2%), where the percentages are of those energies' mean size.", "method": "Plane-wave PAW DFT in our DFT code. rev-vdW-DF2 made the structures and vibrations, from starts that learned potentials proposed, and r²SCAN+rVV10, optB88-vdW and RPBE are single points on those structures. optB88-vdW is close kin to rev-vdW-DF2, so their agreement shows little. RPBE has no dispersion, so it binds large fragments too weakly, to the slab and to each other. A star marks what is adsorbed. Energies are electronic, with no zero-point energy unless they say so. PET-MAD ran with D3 dispersion. The slab is Ni36Si72, with its lowest 54 atoms held, in a cell of 1.15 nm² by 32.5 Å, with a dipole correction. Its k-mesh is 2×2 shifted for structures and 3×3 shifted for energies, which are extrapolated from a Gaussian smearing of 0.2 eV. Each energy had a search for lower electronic states. rev-vdW-DF2's also tested for a magnet, and the other methods have spin only where it found one. In a bond or a structure the slab's atoms are marked (s) and the layer's (l), and z is from the slab's highest atom under the layer alone. Atoms count as bonded within 1.22 times the sum of their covalent radii plus 0.1 Å, and hollows of different stacking aren't told apart. Wavenumbers are with the slab held still, so by the reduced mass the stretch of a bond to one of its atoms is too low, by up to about half where that atom is much the lighter. The layer is held still too, so the stretch of a heavy atom's bond to one of its light atoms can be several times too low. The layer's copies are spectators, and whatever the equation names is added to them. Every structure has that same count, which stay whole on the slab but are arranged anew, and its energy is taken against the layer alone, as its own search arranged it, which needn't be the lowest way. What is added can squeeze the spectators into the rest of a small cell, which can cost more than on a wide face at this coverage. Only a metal atom that is added, bare or in a complex, may bond to spectators, and not if one of its ligands is their like. Any other bond to one counts as another species, and so as another step. Whether such a layer would form, or last at a process's temperature, isn't tested here. Each reactant and product is at its lowest found, in a cell of its own with the whole layer. But SiH3N(CH3)2* was sought by landing the free molecule, so a lower form may lie behind a barrier. A path may pass through such a form, and the values still count from the given one.", "the_layer_alone_in_rev-vdW-DF2": {"copies_by_their_bonds": {"C to 1 Si": 4, "C to 1 Si (×3)": 2}, "it_rebuilds_the_face": "It moves atoms of the slab by up to about 0.9 Å."}, "search": "The learned potential PET-MAD began 36 scans and 80 guesses with the bonds half made, tried tops in 64 further arrangements of the spectators, and refined the lowest. DFT tried 1 of its lowest paths, and a lower one may exist. Moves between sites, of the spectators too, are taken to be faster than the step.", "known_errors": ["Against 15 barriers of small molecules on Ru, Rh, Ir and NiAl, derived from measurements (three are those of functionals that match molecular beams, one of them RPBE), the mean absolute error was 0.41 eV (46% of the mean size) in rev-vdW-DF2, 0.50 (55%) in r²SCAN+rVV10, 0.35 (39%) in optB88-vdW and 0.16 (18%) in RPBE. On average rev-vdW-DF2 put the 7 from the gas 0.56 eV (77%) too low, the 5 splittings on the surface 0.29 eV (31%) too low and the 3 recombinations 0.28 eV (22%) too high. In rev-vdW-DF2, 29 differences between them of over 0.2 eV (0.87 on average) were 58% off, and 86% had the right sign. So rev-vdW-DF2 missed our pass mark (0.2 eV and 25%, with differences under 50% off and 85% right in sign). RPBE met it. Trends between faces are barely tested. No measured case had a halogen, a precursor or a large ligand, or was on Mo or a silicide.", "That check is of clean faces. Among spectators only two values were checked, water's binding among O on Ru and CO's barrier to burning among O on Rh (with 0.44 of a layer, against the measured 0.5), and the mean absolute error was 0.18 eV (20% of the mean size) in rev-vdW-DF2, 0.33 (37%) in r²SCAN+rVV10, 0.18 (21%) in optB88-vdW and 0.27 (30%) in RPBE. These are too few for a pass.", "A lower arrangement may exist. A fragment that is no step's reactant has seldom had such a start.", "Of 161 random states and tops on covered faces, a search twice as long from another seed found one lower by over 0.1 eV for 29 (18%), by 1.12 eV at most, and only a higher one for 25. It found one for 1 of the 2 that had none.", "In 14 random cases with no spin in the narrower cells, VASP's r²SCAN+rVV10 gave the saddles' heights over their two ends within 0.008 eV of this program's on average (1.0% of their mean size), and 0.04 eV at worst."], "outcome": "On the lowest proposed path DFT couldn't converge this step's saddle, so the barrier is only an estimate, which may be too high or too low. The top is no stationary point: DFT relaxed it with its reacting coordinates held where PET-MAD's path was highest, and with springs on any other bond within the adsorbate that was about to part. Its distances from the slab were held too, as a first relaxation slid away from that point or was otherwise unsound. ", "in_rev-vdW-DF2": {"apart": {"SiH3N(CH3)2*": "it lies clear of the slab", "SiH3*": "Si to 1 Si"}, "at_the_top": {"bonds_to_the_slab_Å": "none, and the nearest contact is 1.85 Å", "own_bonds_Å": {"C1–N5": 1.48, "N5–C6": 1.47, "N5–Si10": 1.76, "Si10–H11": 1.56, "Si10–H12": 1.49, "Si10–H13": 1.48}, "bader_charge_e": 0.03, "bader_charges_e": {"C1": 0.3, "N5": -1.41, "C6": 0.32, "Si10": 2.66}, "work_function_eV": {"the_layer_alone": 3.99, "with_it": 3.64}, "to_the_nearest_spectators_Å": ["H7–H(l) 2.05", "H13–H(l) 2.06", "H2–H(l) 2.15"]}}, "notes": ["SiH3N(CH3)2* is bound differently on the clean face (N to 1 Si), so the two faces' values are of unlike states.", "The clean face's top is no saddle.", "The two faces' tops are bound in unlike ways, so their difference includes a change of path.", "In RPBE the reactant lies above the free molecule at this structure, so barriers and rates from that state mean little there."], "notes_on_the_results": {"doubts": ["SiH3N(CH3)2*, with the layer, moves an atom of the slab by about 0.92 Å, so it doesn't simply lie on the face as that was cut.", "SiH3*, with the layer, moves an atom of the slab by about 1.04 Å, so it doesn't simply lie on the face as that was cut.", "The top, with the layer, moves an atom of the slab by about 1.17 Å, so it doesn't simply lie on the face as that was cut."]}, "run_times": ["a search for a fragment's layers with the learned potential PET-MAD (196 atoms): 9,263 s on 16 vCPUs (AMD EPYC).", "anneals by molecular dynamics, and relaxations with a learned potential, and not DFT (156 atoms): 119 s on one shared H100.", "relaxations with a learned potential, and not DFT (156 atoms): 1 s on one shared H100.", "rev-vdW-DF2 relaxation of a slab in our DFT code, 5 runs (156 atoms): 159 to 1,080 s each on 16 vCPUs (AMD EPYC, Intel Xeon).", "rev-vdW-DF2 single point on a slab in our DFT code, with a search for lower electronic states, 4 runs (156 to 169 atoms): 42 to 573 s each on 16 vCPUs (AMD EPYC, Intel Xeon).", "a search for a fragment's poses with the learned potential PET-MAD (121 atoms): 1,033 s on 16 vCPUs (AMD EPYC).", "a search for a step's saddles with the learned potential PET-MAD, 2 runs (121 to 169 atoms): 2,678 to 7,575 s each on 16 vCPUs (AMD EPYC, Intel Xeon).", "a search for a fragment's poses among spectators with the learned potential PET-MAD (169 atoms): 2,199 s on 16 vCPUs (AMD EPYC).", "rev-vdW-DF2 search for a saddle and its ends in our DFT code, with the learned potential PET-MAD choosing the steps (169 atoms): 13,896 s on 16 vCPUs (Intel Xeon).", "r²SCAN+rVV10 single point on a slab in our DFT code, with a search for lower electronic states, 2 runs (156 to 169 atoms): 236 to 789 s each on 16 vCPUs (AMD EPYC, Intel Xeon).", "optB88-vdW single point on a slab in our DFT code, with a search for lower electronic states, 2 runs (156 to 169 atoms): 107 to 112 s each on 16 vCPUs (Intel Xeon).", "RPBE single point on a slab in our DFT code, with a search for lower electronic states, 2 runs (156 to 169 atoms): 71 to 79 s each on 16 vCPUs (AMD EPYC).", "rev-vdW-DF2 relaxation of a held top in our DFT code, with the learned potential PET-MAD choosing the steps (169 atoms): 331 s on 16 vCPUs (Intel Xeon).", "rev-vdW-DF2 force constants of an adsorbate by finite differences in our DFT code, 3 runs (169 atoms): 895 to 1,956 s each on 16 vCPUs (Intel Xeon)."]}